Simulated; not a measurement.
{"formula": "Ti2Ni2In", "space_group": "P4_2/mnm", "property": "relaxed structure and formation energy", "method": {"name": "r²SCAN", "program": "dft", "known_error": "On alloys and other crystals with few anions or none in our tests, it missed measured formation enthalpies by 0.05 eV per atom and volumes by 1.5% on average. Its competing phases and elements may have used one too. Put on one zero, their energies agreed within 0.13 meV per atom in nine of ten, but about one magnetic run in fifty ended in another state."}, "notes": ["A learned potential took the relaxation's first steps, and DFT finished it. No distortion of lower symmetry was looked for, except any that an order of spins or orbitals brings, so the crystal may be unstable against one.", "The hull is built from a list of measured and predicted phases of these elements, in the same method. Most of those were relaxed by a learned potential and then loosely by DFT, which in a few left the potential's cell as it was.", "In our tests the cohesive energies of 22 transition metals missed by 0.4 eV per atom on average, and a compound carries its elements' errors in proportion.", "The states at the Fermi level are averaged over about 0.1 eV.", "A label such as Ti1 counts that element's sites, in the structure's order.", "The formation energy is relative to ω-Ti (lower in r²SCAN than its usual form), ferromagnetic fcc Ni and tetragonal In."], "values": {"formation_energy_eV_per_atom": -0.444, "energy_above_hull_meV_per_atom": 0, "cohesive_energy_eV_per_atom": 4.66, "band_gap_eV": 0.0, "states_at_fermi_level_per_eV_per_atom": 0.63, "unenhanced_sommerfeld_coefficient_mJ_per_K2_per_mol_of_atoms": 1.48, "density_g_per_cm3": 7.4, "volume_Å3_per_atom": 14.72, "magnetic_order": "none", "dimensions_of_bonding": 3, "is_polar": false, "nearest_neighbours_Å": {"Ni–Ni": 2.47, "Ti–Ni": 2.51, "Ni–In": 2.72}, "neighbours": {"Ti1": "6 Ni (2 at 2.55 and 4 at 2.60 Å), 5 Ti (1 at 2.96, 2 at 3.11 and 2 at 3.49 Å) and 4 In at 3.04 Å", "Ti2": "6 Ni (4 at 2.51 and 2 at 2.60 Å), 4 In at 2.98 Å and 5 Ti (2 at 3.11, 1 at 3.43 and 2 at 3.49 Å)", "Ni": "2 Ni at 2.47 and 2.71 Å, 6 Ti (2 at 2.51, 1 at 2.55 and 3 at 2.60 Å) and 2 In at 2.72 Å", "In": "4 Ni at 2.72 Å, 8 Ti (4 at 2.98 and 4 at 3.04 Å) and 2 In at 3.10 Å"}, "lowest_mixture_of_other_formulas": [{"formula": "Ti4Ni2In5", "space_group": "P2/m", "share_of_atoms": 0.44, "formation_energy_eV_per_atom": -0.32, "structure_is_from": "OQMD"}, {"formula": "TiNi", "space_group": "Cmcm", "share_of_atoms": 0.4, "formation_energy_eV_per_atom": -0.4, "structure_is_from": "the Materials Project"}, {"formula": "TiNi3", "space_group": "P6_3/mmc", "share_of_atoms": 0.16, "formation_energy_eV_per_atom": -0.465, "structure_is_from": "the Materials Project"}], "energy_above_that_mixture_meV_per_atom": -68}, "structure": {"cell": {"a": 6.89, "c": 6.202}, "sites": [["Ti", "4f", 0.1517, 0.1517, 0], ["Ti", "4g", 0.324, 0.676, 0], ["Ni", "8j", 0.3733, 0.3733, 0.2185], ["In", "4d", 0, 0.5, 0.25]], "relaxed_in": "r²SCAN", "before_relaxation": {"source": "a calculated one from the Materials Project", "space_group": "P4_2/mnm", "cell": {"a": 6.894, "c": 6.205}, "sites": [["Ti", "4f", 0.1517, 0.1517, 0], ["Ti", "4g", 0.3237, 0.6763, 0], ["Ni", "8j", 0.3736, 0.3736, 0.2195], ["In", "4d", 0, 0.5, 0.25]]}}, "notes_on_the_results": {"notes": ["Another structure of this formula, one built by analogy with a form of Hf₂Ni₂In, in space group P4/mbm, lies 5 meV per atom above the crystal, which counts as a tie, and has nearly the same volume.", "The relaxed crystal is itself among the listed phases, one from the Materials Project, and the Materials Project or the COD lists a sample in its space group.", "No lower state came from starting with parallel or opposed spins."]}, "run_times": {"relaxation_and_ground_state": ["r²SCAN single point, 6 runs (20 atoms): from 15 s (108 k-points, light settings) to 27 s (108 k-points, spin-polarised, light settings) on 4 vCPUs, summing to 2.1 min.", "r²SCAN single point, 5 runs (20 atoms): from 11 s (288 k-points) to 30 s (108 k-points, spin-polarised, light settings) on 16 vCPUs (AMD EPYC), summing to 95 s.", "r²SCAN relaxation (20 atoms, 128 k-points, 7 steps): 18 s on 16 vCPUs (AMD EPYC).", "r²SCAN single point with band energies (20 atoms, 144 k-points, bands at 98 k-points): 18 s on 16 vCPUs (AMD EPYC).", "Together these used 43 vCPU-minutes."]}}